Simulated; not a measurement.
{"film": "amorphous In–Ga oxide (In:Ga = 2:1)", "defect": "an oxygen vacancy", "series": "Oxygen vacancies in amorphous In–Ga oxide (In:Ga = 2:1), from site to site", "method": "Plane-wave PAW DFT in our DFT code, at the one k-point (¼, ¼, ¼) and at the film's own fixed lattice. r²SCAN found the structures, with the middle of a smooth cutoff at 330 eV in the searches and then at 540 eV. HSE06, DD-PBE0 and HISS are single points at those structures, at 510 eV. DD-PBE0 has 1/ε∞ = 0.259 of exact exchange, by the film's calculated ε∞, and HISS is a double range-separated hybrid. An even number of electrons was relaxed without spin, and then tested for a lower magnetic state in r²SCAN, but in the hybrids only at saddles with a narrow gap. \"HSE06, relaxed\" is no single point, but has each structure converged again in HSE06. At each charge DFT relaxed starting structures about the site, and for a full shell that stayed there a learned potential proposed more. The lowest form at the site was taken, which needn't be the lowest in the cell. Where hops were searched, it then settled, step by step, into any lower minimum that it reaches with its electrons kept, either over less than 0.2 eV or, if that minimum is no hop away, by a way no higher than its lowest hop. Values are for the settled form unless they say otherwise. A vacancy lies at that O site of the perfect film which is left over when all O are matched to those by the least movement, so it can move while trapped electrons stay on some of the same metals. An ionised one often settles at another site, and its main level then includes that move. Annealing, which wasn't done, would let an ionised one find lower sites and the glass close up further about it, and so raise its levels. A formation energy has the Fermi level at the conduction edge, counts O from ½O₂ and H from ½H₂ at rest, and has Kumagai and Oba's correction for a charge's images. A level (q/q′) is the Fermi level at which those charges tie. Levels are counted from the same method's conduction edge in the perfect cell, with its atoms at rest, so a negative one is in the gap and a positive one in the band. That edge is at Γ, from a 2×2×2 mesh. Electrons that spread over more than a quarter of the atoms are the band's, and give no value. Atoms' shares and charges, lengths and harmonic wavenumbers are r²SCAN's. A free energy adds the ideal gas and three modes for each atom that comes or goes, and no other change in the film's vibrations or edges. To see whether the glass itself had relaxed, each full shell's form was undone, with any missing O put back in the best of up to 25 holes. A form one hop away wasn't, and may include such a gain. It's the end of one of the lowest few hops, and others may end lower. In, Ga and Zn count as bonded to O within 2.65, 2.35 and 2.5 Å, and to H within 2.45, 2.2 and 2.25. A bond to O is broken or made if it passes that by 0.15 Å on both sides. Coordinates are in Å from the O, the vacant site, the H or the middle of two H.", "film's_making": "The film is modelled by 8 cubic, periodic and stoichiometric cells of 180 atoms, with no surface and no hydrogen of their own. A learned potential cooled each from a melt, at 10 K/ps from 1,900 to 700 K, at no pressure. r²SCAN relaxed the cells to zero pressure, though a cube keeps a shear stress of about 1 GPa, and aged them: it put a vacancy (neutral, and +2) or a proton at each O, or a hydride beside each metal atom, relaxed, undid that and relaxed again, and kept any form that was over 0.04 eV lower with no O–O or metal–metal bond. A wider search can still find lower ones. A sputtered or ALD film isn't made so, and its structure may differ.", "known_errors": "At 34 sites r²SCAN's search was repeated with twice the effort and another seed. Of their 60 forms, 49 kept their energy within 0.05 eV. Seven came out lower, by up to 0.4 eV (about 30% of r²SCAN's gap), and four higher, by up to 0.75. Forms in five compositions were relaxed again in cells eight times as large, in r²SCAN at the lower cutoff and with no new search. Some bare vacancies then gave their electrons to the band, and fell by 0.4 to 1.5 eV (30% of r²SCAN's gap or more), so the small cell can hold forms that a film wouldn't. They were all three neutral ones whose filled level lay within 0.3 eV of the conduction edge, three of 13 from there to 0.7, and seven of nine at +1 within 0.6, but none of 13 deeper forms. With electrons kept at the defect, 39 levels moved by 0.05 eV (root mean square; 4% of that gap), and 81 formation energies by 0.06, but 20 others, in which more than five atoms move over 0.5 Å, by 0.18 (15%). At the same structures, 16 r²SCAN levels differed in VASP by 0.04 eV, and 40 formation energies by 0.07 (root mean squares; 3 and 5% of the gap). From each method's conduction edge, 29 levels lay on average 0.57 eV higher in r²SCAN than in the RPA with G₀W₀'s edge, and 0.40 higher in HSE06 (19 and 14% of G₀W₀'s gap). DD-PBE0's and HISS's differed from the RPA's by 2 and 5% of it (root mean squares), though their gaps are 17% wider. Where the ionised vacancy barely stays at its site, how far it settles depends on the search. ", "lab_check": "We found no measured thermodynamic level or formation energy of this defect in an amorphous film, so those and their trends with composition are unchecked. In crystalline ZnO, each method makes the vacancy deep, with no stable +1 charge, as is observed. Its filled level's depth there was 32% (1.0 eV) less than its absorption peak's energy in HSE06, which misses our bar of 0.8 eV, and 9 to 11% less in DD-PBE0 and HISS. With no bar set, 53 neutral vacancies' filled levels in amorphous InGaZnO₄ were compared with the mean optical depths of states in two sorts of transistor, which were put down to vacancies only by comparison with DFT. On average HSE06's were 17 and 31% too shallow, DD-PBE0's 36 and 13% too deep, and HISS's within 15%. HSE06's gap of amorphous InGaZnO₄ is 21% under measured ones, and DD-PBE0's and HISS's are 8 to 9% over.", "cell": {"atoms": "In48 Ga24 O108", "side_Å": 13.15, "film's_density_g/cm³": 6.44}, "site": "cell 2, site 149 (In4), an O that was chosen at random, apart from its cell's others", "that_O_in_the_perfect_film": {"its_metals_(and_how_many_O_each_has)": "In at 2.08 Å (6 O), In at 2.14 Å (6 O), In at 2.15 Å (6 O), In at 2.40 Å (7 O)", "Bader_charge_e": -1.29, "electron's_potential_energy_over_the_mean_at_O_eV": 0.27, "atoms_within_3.5_Å_xyz": "O 0.00 0.00 0.00; In 1.58 1.35 0.13; In -0.98 -1.13 1.53; In -1.13 0.92 -1.59; In 0.24 -2.16 -1.03; O 0.06 -0.59 -2.62; O -1.85 -2.02 -0.17; O 0.68 -2.54 1.07; O 2.46 0.31 -1.67; O 0.25 2.82 -1.16; O -2.74 1.36 -0.31; O 0.58 -0.29 3.03; O 3.02 -0.14 1.00; O 0.87 2.54 1.73; O -2.15 0.36 2.50"}, "cell's_gap_eV": {"r²SCAN": 1.54, "HSE06": 2.53, "DD-PBE0": 3.31, "HISS": 3.49, "HSE06, relaxed": 2.58}, "calculated_static_permittivity_in_the_correction": 14.8, "charges": [{"charge": "+2", "starting_structures": "28, of which 5 went to another place or bonding", "has_settled_at_another_O_site": {"its_metals_(and_how_many_O_each_has)": "Ga at 1.96 Å (6 O), In at 2.06 Å (5 O), In at 2.13 Å (5 O), In at 2.42 Å (7 O)", "Bader_charge_e": -1.29, "electron's_potential_energy_over_the_mean_at_O_eV": 0.07}, "from_the_chosen_site_Å": 4.59, "film's_change": {"furthest_move": "O by 2.67 Å", "move_over_0.5_Å": "2 O", "bonds_broken": "3 In–O and 1 Ga–O", "bonds_made": "3 In–O"}, "atoms_within_3.5_Å_xyz": "O 0.14 1.34 1.30; Ga 1.80 0.41 0.98; In -1.16 -0.34 1.79; O -0.47 1.11 -1.91; In 0.04 2.53 -0.42; In -0.09 -0.84 -2.47; O 2.35 -1.18 0.23; O 0.93 -0.86 2.32; O 2.19 1.81 -0.40; O -2.95 -0.26 0.72; O 1.96 -0.60 -2.48; Ga 1.55 -2.48 1.57; O -2.08 -1.57 -2.12; O -2.19 2.58 0.41; O 0.58 -3.36 0.25", "formation_energy_eV": {"r²SCAN": 2.68, "HSE06": 2.74, "DD-PBE0": 3.44, "HISS": 3.8, "HSE06, relaxed": 2.84}, "of_which_the_images'_correction_in_r²SCAN_eV": 0.34, "a_lower_form_one_hop_away": {"hop": "the vacancy moves", "barrier_in_r²SCAN_eV": 0.49, "formation_energy_eV": {"r²SCAN": 2.01, "HSE06": 2.21, "DD-PBE0": 2.92, "HISS": 3.44, "HSE06, relaxed": 2.23}}, "formation_energy_at_the_chosen_site,_before_it_settles_eV": {"r²SCAN": 2.84, "HSE06": 2.95, "DD-PBE0": 3.65, "HISS": 4.07, "HSE06, relaxed": 3.06}}, {"charge": "+1", "starting_structures": "3, of which 3 gave electrons to the conduction band", "no_form": "r²SCAN found none here, and the hybrids weren't tried."}, {"charge": "0", "starting_structures": "33, of which 12 gave electrons to the conduction band", "trapped_electrons": {"of_the_highest_filled_level": "In with 5 O has 21% (and gains 0.66 e), In with 5 O has 9% (and gains 0.28 e)", "closest_of_those_metals": "In–In at 3.03 Å, against 3.24 in the perfect film"}, "film's_change": {"furthest_move": "O by 0.33 Å"}, "atoms_within_3.5_Å_xyz": "In 1.40 1.23 0.13; In -1.09 0.94 -1.56; In -0.98 -1.16 1.55; O -1.75 -1.75 -0.29; O 0.10 -0.66 -2.47; In 0.24 -2.39 -1.10; O 0.66 -2.41 0.98; O 2.48 0.24 -1.65; O -2.74 1.29 -0.33; O 0.54 -0.31 3.01; O 3.01 -0.18 1.00; O 0.82 2.55 1.77; O 0.15 2.98 -1.19; O -2.15 0.33 2.46", "trapped_electrons'_Kohn–Sham_level_eV": {"r²SCAN": -0.15, "HSE06": -0.54, "DD-PBE0": -1.21, "HISS": -0.89, "HSE06, relaxed": -0.77}, "formation_energy_eV": {"r²SCAN": 3.54, "HSE06": 3.28, "DD-PBE0": 3.33, "HISS": 3.79, "HSE06, relaxed": 3.28}}], "level_(+2/0)_from_the_conduction_edge_eV": {"r²SCAN": 0.43, "HSE06": 0.27, "DD-PBE0": -0.06, "HISS": 0.0, "HSE06, relaxed": 0.22}, "that_level_with_the_lower_forms_one_hop_away_eV": {"r²SCAN": 0.76, "HSE06": 0.54, "DD-PBE0": 0.21, "HISS": 0.17, "HSE06, relaxed": 0.53}, "stable_charge_at_the_conduction_edge,_before_any_hop": {"r²SCAN": "+2", "HSE06": "+2", "DD-PBE0": "0", "HISS": "0", "HSE06, relaxed": "+2"}, "those_methods_agree_on_it": false, "levels_with_every_charge_at_the_chosen_site_eV": {"(+2/0)": {"r²SCAN": 0.35, "HSE06": 0.17, "DD-PBE0": -0.16, "HISS": -0.14, "HSE06, relaxed": 0.11}}, "notes": ["At charge 0, in r²SCAN, the highest filled level lies over the conduction edge or within 0.3 eV of it, so in a larger cell the band may take its electrons.", "At charge 0, r²SCAN's search found a way under 0.2 eV high on which it gives electrons to the conduction band.", "In DD-PBE0 and HISS, the other charge is the stable one after that hop."], "note_on_the_runs": "A run of rough relaxations has up to four, with the time of all and the steps of the longest.", "run_times": ["rough r²SCAN relaxations of a search, in our DFT code, 17 runs (179 to 180 atoms): 46 to 292 s each on 8 vCPUs (AMD EPYC, Intel Xeon).", "relaxations with a learned potential, and not DFT, 2 runs (179 atoms): 3 to 5 s each on one shared H100.", "rough r²SCAN relaxations of a search, in our DFT code, 6 runs (179 to 180 atoms): 125 to 327 s each on 4 vCPUs (AMD EPYC, Intel Xeon).", "r²SCAN relaxation and single point, in our DFT code, 5 runs (179 to 180 atoms): 210 to 889 s each on 8 vCPUs (AMD EPYC, Intel Xeon).", "single points in HSE06, DD-PBE0, HISS, with the search for lower states, in our DFT code, 3 runs (179 atoms): 41 to 50 s each on one H100.", "HSE06 relaxation and single point, in our DFT code, 3 runs (179 atoms): 22 to 24 s each on one H100.", "the molecule O₂ in each method, in our DFT code (2 atoms): 82 s on one H200.", "r²SCAN force constants by finite differences, in our DFT code (180 atoms): 311 s on 8 vCPUs (Intel Xeon).", "single points in HSE06, DD-PBE0, HISS, with the search for lower states, in our DFT code (180 atoms): 37 s on one H200.", "HSE06 relaxation and single point, in our DFT code (180 atoms): 24 s on one H200.", "single points in r²SCAN, HSE06, DD-PBE0, HISS, with the search for lower states, in our DFT code (180 atoms): 130 s on one H200.", "single points in HSE06, with the search for lower states, in our DFT code (180 atoms): 37 s on one H200."]}